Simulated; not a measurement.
{"formula": "ZrTi2B6", "space_group": "P6/mmm", "property": "Bader charges", "method": {"name": "r²SCAN, with Bader's analysis of the density", "program": "our DFT code", "known_error": "In our tests on over 100 crystals, our DFT code's and VASP's mean charges of an element differed by 0.01 e in the median, and by about 0.3 e at most, in perchlorates, where our DFT code's match a calculation with all the electrons."}, "notes": ["A Bader charge is not an oxidation state: in a salt it's usually smaller, and in an alloy it also counts how the atoms share the space.", "Our own script averages the atoms' charges, and gives any maximum of the density on a bond between two like atoms of a non-metal or metalloid to those atoms.", "Electrons between the atoms, as in an electride, count as an atom's unless the density has a maximum there."], "structure": {"cell": {"a": 5.328, "c": 3.353}, "sites": [["Zr", "1a", 0, 0, 0], ["Ti", "2c", "1/3", "2/3", 0], ["B", "6k", 0.3381, 0, 0.5]], "relaxed_in": "r²SCAN", "starting_structure": "a calculated one from the Alexandria database"}, "values": {"mean_charges_e": {"Zr": 1.66, "Ti": 1.53, "B": -0.79}, "mean_basin_volumes_Å3": {"Zr": 11.1, "Ti": 8.7, "B": 9.0}}, "ground_state": {"method": "r²SCAN", "program": "our DFT code", "energy_above_hull_meV_per_atom": 39, "magnetic_order": "none"}, "run_times": {"this_property": ["Our DFT code, r²SCAN single point with Bader charges (9 atoms, 1,500 k-points): 12 s on 4 vCPUs (AMD EPYC)."]}}